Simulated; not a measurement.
{"formula": "HoVO4", "space_group": "I4_1/amd", "property": "a first look at the mean thermal expansion and, from orthorhombic up, each axis's", "method": {"name": "quasi-harmonic phonons in a learned potential, starting from the crystal as relaxed in r²SCAN", "program": "the learned potential PET-OMat", "settings": {"potential": "PET-OMat"}, "in_general": "The potential, not DFT, relaxes the crystal, whose phonons are calculated with it pulled and pushed. Grüneisen's relation gives the expansion, at the volume of 0 K. A potential's phonons can change erratically with strain. Which axis expands most is often wrong. The potential gives the forces and stresses. Our own scripts relax the crystal and take its compliance and force constants by finite differences, phonopy interpolates those, and the scripts sum over the modes.", "caveats": ["Our PAW files hold the 4f electrons of Ho in the core, as those of a trivalent ion, so its 4f moments and levels are left out unless a method treats that shell by name."]}, "caution": "Some of these results are doubtful; see the notes after them.", "structure": {"origin_choice": 2, "cell": {"a": 7.09, "c": 6.25}, "sites": [["Ho", "4a", 0, 0.75, 0.125], ["V", "4b", 0, 0.25, 0.375], ["O", "16h", 0, 0.0653, 0.2001]], "relaxed_in": "r²SCAN", "starting_structure": "a measured one from the Crystallography Open Database"}, "values": {"mean_linear_thermal_expansion_at_300_K_by_a_learned_potential_in_10⁻⁶/K": null, "mean_linear_thermal_expansion_from_300_to_1000_K_by_a_learned_potential_in_10⁻⁶/K": null, "mean_Grüneisen_parameter_at_300_K_by_a_learned_potential": null, "thermal_pressure_coefficient_at_300_K_by_a_learned_potential_in_MPa/K": null, "Reuss_bulk_modulus_at_300_K_by_a_learned_potential_in_GPa": null, "heat_capacity_at_constant_pressure_at_300_K_by_a_learned_potential_in_J/(K·mol_of_atoms)": null, "thermal_expansion_along_a_at_300_K_by_a_learned_potential_in_10⁻⁶/K": null, "thermal_expansion_along_b_at_300_K_by_a_learned_potential_in_10⁻⁶/K": null, "thermal_expansion_along_c_at_300_K_by_a_learned_potential_in_10⁻⁶/K": null}, "notes_on_the_results": {"notes": ["Thermal expansion, quasi-harmonic to first order, in the learned potential PET-OMat, which learned PBE: not settled, since on a structure that the potential relaxed and DFT didn't, the crystal's phonons, averaged over its pulls and pushes, have an imaginary mode of 36i cm⁻¹ at q = (0.39, 0.03, 0), which has 56% of its kinetic energy on Ho. It may be unstable, or turn so under a slight strain, but a potential can also invent such a mode. Here q is in the reciprocal axes of the conventional cell."]}, "run_times": {"this_calculation": ["The learned potential PET-OMat, relaxation (12 atoms): 13 s on 4 vCPUs (AMD EPYC).", "The learned potential PET-OMat, relaxation, and quasi-harmonic phonons in supercells (12-atom unit cell): 1.8 min on 4 vCPUs (AMD EPYC).", "Together these used 8.0 vCPU-minutes."]}}